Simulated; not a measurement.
{"formula": "LaIn3", "space_group": "Pm-3m", "property": "phonon spectrum", "method": {"name": "harmonic phonons by finite displacements in r²SCAN", "program": "The DFT code for the forces and phonopy 4.13 for the interpolation, with our own scripts for the force constants and sums", "known_error": "In our tests on crystals that r²SCAN makes metals without moments, the entropy at 298 K was typically 2% from the measured one and at worst 13% too low (13 crystals), the highest optical frequency at Γ, without any longitudinal shift, typically 4% and at worst 14% (14), and the zone's boundary wasn't tested."}, "notes": ["The force constants are from frozen waves at 6 distinct wavevectors, on a superlattice that is at least 16 Å across. The softest waves were calculated again with more k-points.", "The electrons are smeared by 0.15 eV, which weakens any anomaly that comes from the Fermi surface.", "The sums over the modes are given whether or not the crystal survives to each temperature, and leave out anharmonicity, thermal expansion and the electrons' part.", "The k-points can move a metal's low modes far: in our tests a denser mesh raised one by half in one metal, and made a large imaginary one real in another.", "An instability that the Fermi surface causes between the calculated wavevectors could be missed, as could a weak one to a uniform strain.", "The Debye temperature is that of a Debye spectrum with the same mean frequency, and can lie far from the usual one, which rests on the sound waves.", "The dispersion's lines are in the reciprocal axes of the conventional cell, and run from Γ up to the wave that doubles the primitive cell. A point with * is interpolated, which is least sure for the lowest branches, and can make a real mode imaginary.", "The remaining notes are on the crystal's structure and ground state.", "A real form can lie above another if it is made at high pressure or temperature. DFT can also misrank two forms, as r²SCAN puts rutile above anatase, and hcp Co above bcc."], "caution": "The crystal's structure or ground state is in some doubt; see the notes after the results.", "structure": {"cell": {"a": 4.767}, "sites": [["La", "1a", 0, 0, 0], ["In", "3c", 0, 0.5, 0.5]], "relaxed_in": "r²SCAN", "starting_structure": "a calculated one from the Materials Project"}, "values": {"has_imaginary_modes": false, "highest_frequency_cm-1": 150, "optical_frequencies_at_gamma_cm-1": [69, 69, 69, 89, 89, 89, 143, 143, 143], "frequencies_at_zone_boundary_cm-1": {"R": [22, 22, 62, 62, 62, 84, 84, 84, 85, 150, 150, 150], "M": [46, 67, 75, 78, 78, 81, 93, 93, 111, 123, 134, 134], "X": [62, 62, 66, 66, 74, 97, 98, 98, 102, 120, 136, 136]}, "dispersion_cm-1": {"(ζ, 0, 0)": {"ζ = 0": [0, 0, 0, 69, 69, 69, 89, 89, 89, 143, 143, 143], "ζ = 1/8*": [17, 17, 30, 70, 70, 72, 90, 90, 90, 141, 142, 142], "ζ = 1/4*": [35, 35, 55, 71, 71, 79, 92, 92, 93, 136, 141, 141], "ζ = 3/8*": [52, 52, 69, 70, 70, 93, 96, 96, 96, 127, 138, 138], "ζ = 1/2": [62, 62, 66, 66, 74, 97, 98, 98, 102, 120, 136, 136]}, "(ζ, ζ, 0)": {"ζ = 0": [0, 0, 0, 69, 69, 69, 89, 89, 89, 143, 143, 143], "ζ = 1/8*": [22, 25, 43, 68, 71, 75, 90, 91, 91, 140, 141, 142], "ζ = 1/4": [42, 49, 67, 68, 77, 85, 91, 92, 99, 133, 137, 138], "ζ = 3/8*": [49, 64, 71, 72, 86, 86, 87, 93, 108, 128, 132, 135], "ζ = 1/2": [46, 67, 75, 78, 78, 81, 93, 93, 111, 123, 134, 134]}, "(ζ, ζ, ζ)": {"ζ = 0": [0, 0, 0, 69, 69, 69, 89, 89, 89, 143, 143, 143], "ζ = 1/8*": [27, 27, 51, 68, 68, 80, 91, 91, 91, 138, 141, 141], "ζ = 1/4*": [47, 47, 65, 65, 77, 91, 92, 92, 104, 119, 141, 141], "ζ = 3/8*": [38, 38, 64, 64, 73, 87, 87, 87, 87, 139, 146, 146], "ζ = 1/2": [22, 22, 62, 62, 62, 84, 84, 84, 85, 150, 150, 150]}}, "density_of_states": {"bin_width_cm-1": 10, "percent_of_modes": [0, 0, 1, 2, 6, 6, 13, 10, 14, 17, 4, 0, 5, 13, 6]}, "mean_frequency_cm-1": 90, "mean_frequency_by_element_cm-1": {"La": 113, "In": 83}, "debye_temperature_of_the_mean_frequency_K": 173, "widest_gap_cm-1": 8, "branch_groups": [{"branches": 9, "range_cm-1": [0, 111], "kinetic_energy_percent": {"In": 89, "La": 11}}, {"branches": 3, "range_cm-1": [119, 150], "kinetic_energy_percent": {"La": 66, "In": 34}}], "zero_point_energy_meV_per_atom": 16.8, "vibrational_free_energy_meV_per_atom": {"50 K": 15, "100 K": 7, "200 K": -25, "298 K": -68, "600 K": -247, "1000 K": -544}, "vibrational_entropy_J_per_K_mol_atoms": {"50 K": 9.0, "100 K": 21.9, "200 K": 37.8, "298 K": 47.5, "600 K": 64.8, "1000 K": 77.5}, "isochoric_heat_capacity_J_per_K_mol_atoms": {"50 K": 14.8, "100 K": 21.5, "200 K": 24.0, "298 K": 24.5, "600 K": 24.8, "1000 K": 24.9}, "isochoric_specific_heat_at_298_K_J_per_g_K": 0.203, "mean_on_site_force_constant_N_per_m": {"La": 113, "In": 51}, "rms_displacement_along_one_axis_at_298_K_Å": {"La": 0.085, "In": 0.118}, "rms_displacement_along_one_axis_at_0_K_Å": {"La": 0.035, "In": 0.045}}, "measured": ["Measured: Debye temperature 194 K (calorimetric, specific heat at 1.5-4.2 K).", "Measured: Debye temperature 170 K (AuCu3 type, calorimetric, specific heat)."], "ground_state": {"method": "r²SCAN", "program": "dft", "energy_above_hull_meV_per_atom": 10, "magnetic_order": "none"}, "notes_on_the_results": {"notes": ["The zone's boundary is listed only where a wave doubles the cell. The softest mode there has 100% of its kinetic energy on In. In moves furthest.", "The remaining notes are on the crystal's structure and ground state.", "The crystal lies 10 meV per atom above another structure of this formula, one built by analogy with a form of LaAl₃, in space group P6_3/mmc."]}, "run_times": {"this_property": ["r²SCAN single point, 2 runs (4 atoms): 12 s (12×12×12 k-mesh) and 14 s (3,456 k-points) on 4 vCPUs (AMD EPYC).", "r²SCAN single point, 11 runs: from 20 s (4 atoms, 12×12×12 k-mesh) to 1.8 min (16 atoms, 432 k-points) on 16 vCPUs, summing to 10 min.", "phonopy, phonon spectrum and thermal properties from given force constants (4 atoms): 3 s on 4 vCPUs (AMD EPYC).", "phonopy, phonon density of states from given force constants (4 atoms): 2 s on 4 vCPUs (AMD EPYC).", "phonopy, phonon dispersion from given force constants (4 atoms): 2 s on 4 vCPUs (AMD EPYC).", "Together these used 2.8 vCPU-hours."]}}